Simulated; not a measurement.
{"formula": "TiTaPt2", "space_group": "P4/mmm", "property": "orbital make-up of the electronic states", "method": {"name": "r²SCAN, with Löwdin's projections of the states", "program": "our DFT code", "known_error": "In our tests on 61 crystals, our DFT code and VASP agreed within 0.05 eV on a centre and 1 point on a share nine times in ten, but another choice of orbitals often changes a share by 10 to 60% of itself, and typically moves a centre by 0.1 eV, or by 0.3 for an early metal's d and 0.7 for a metal's p."}, "notes": ["Our DFT code projects the states on free atoms' orbitals, made orthogonal by Löwdin's method, and our own script averages over energy, so counts and shares are approximate.", "A shell's centre is the mean energy of the middle 80% of its filled states, over all its element's atoms, and its marks are the means around their 10% and 90% points. Its count includes its share of the bonds, so a formally empty shell has one too.", "Energies are from the Fermi level, and states are counted down to −12 eV, or −17 for Ti 3d and Ta 5d. A shell may have gaps between its marks, so its centre is a mean and needn't be a level. Weight in a distant band can pull a mark far out, and the centre too.", "Densities of states are of both spins, and are converged to about 5%, except beside narrow peaks and in dips. Those at the Fermi level are averaged over about 0.1 eV, so beside a steep edge they take in its tail.", "The rest of the states lies in shells that aren't named, such as most elements' outer s, or in no orbital, as between the atoms. Most metals' empty p shells aren't projected on, so their neighbours' counts and shares take in part of that weight.", "These states are calculated without spin–orbit coupling, which would split Pt 5d and Ta 5d.", "The remaining notes are on the crystal's structure and ground state.", "r²SCAN can give a metal moments that are too large, or that the real one lacks, and can choose the wrong order."], "caution": "The crystal's structure or ground state is in some doubt; see the notes after the results.", "structure": {"cell": {"a": 2.807, "c": 8}, "sites": [["Ti", "1a", 0, 0, 0], ["Ta", "1b", 0, 0, 0.5], ["Pt", "2h", 0.5, 0.5, 0.2457]], "relaxed_in": "r²SCAN", "starting_structure": "a calculated one from the Alexandria database"}, "values": {"filled_shells": {"Ti 3d": {"electrons_per_atom": 2.9, "centre_eV": -2.1, "lower_mark_eV": -5.4, "upper_mark_eV": -0.3}, "Ta 5d": {"electrons_per_atom": 4.0, "centre_eV": -2.81, "lower_mark_eV": -6.1, "upper_mark_eV": -0.5}, "Pt 5d": {"electrons_per_atom": 8.8, "centre_eV": -4.3, "lower_mark_eV": -6.1, "upper_mark_eV": -2.3}}, "states_at_the_fermi_level_per_eV_per_atom": 0.55, "mean_states_per_eV_per_atom_in_ranges_from_the_fermi_level": {"−1.5 to 0 eV": 0.74, "−0.3 to 0 eV": 0.6, "0 to 0.3 eV": 0.54, "0 to 1.5 eV": 0.83}, "shares_at_the_fermi_level_percent": {"Ti 3d": 34, "Ta 5d": 33, "Pt 5d": 23, "the rest": 9}, "states_at_the_fermi_level_per_eV_per_atom_of_its_element": {"Ti 3d": 0.76, "Ta 5d": 0.74, "Pt 5d": 0.25}}, "ground_state": {"method": "r²SCAN", "program": "our DFT code", "energy_above_hull_meV_per_atom": 12, "magnetic_order": "ferromagnetic", "kind_of_order_is_decided_in_this_method": false}, "notes_on_the_results": {"notes": ["Within 1.5 eV of the Fermi level the density of states, per eV and atom and averaged over about 0.1 eV, is highest (1.13) at +1.20 eV. Within 1.5 eV of the Fermi level it is lowest (0.53) at +0.15 eV.", "The remaining notes are on the crystal's structure and ground state.", "The magnetic order is undecided, since the lowest states are too close to rank with confidence."]}, "run_times": {"this_property": ["Our DFT code, r²SCAN single point with density of states (4 atoms, 845 k-points, 4,232-point k-mesh for the density of states, spin-polarised): 47 s on 4 vCPUs (AMD EPYC).", "Our DFT code, r²SCAN single point with density of states (4 atoms, 2,527 k-points, 4,232-point k-mesh for the density of states, spin-polarised): 29 s on 16 vCPUs (AMD EPYC).", "Together these used 11 vCPU-minutes."]}}